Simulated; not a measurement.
{"formula": "FeV5O12", "space_group": "P1", "property": "a calculation that gave no result", "of": {"calculation": "a fit to the energies of spin orders", "settings": {"transition": "Curie"}}, "method": {"name": "a fit to the energies of spin orders, for the crystal as relaxed in r²SCAN+U (U = 2.5 eV on Fe and 1 eV on V)", "program": "The DFT code for the ground state"}, "notes": ["The remaining notes are on the crystal's structure and ground state.", "Another structure of this formula, one from our own calculations in space group P-1, lies 11 meV per atom below the crystal.", "In our tests on oxides, the gap in r²SCAN with a U missed measured ones by 0.5 eV on average, and was about as often too wide as too narrow.", "r²SCAN+U can choose the wrong magnetic order, or give one to a crystal that really has none.", "With a U, an order of the d orbitals can distort a crystal far more than it really does."], "structure": {"cell": {"a": 5.784, "b": 6.705, "c": 6.725, "alpha": 84.08, "beta": 74.85, "gamma": 75.09}, "sites": [["Fe", "1a", 0, 0, 0], ["V", "1a", 0.0129, 0.8793, 0.5245], ["V", "1a", 0.4919, 0.2974, 0.2982], ["V", "1a", 0.5047, 0.1709, 0.824], ["V", "1a", 0.5185, 0.6965, 0.7017], ["V", "1a", 0.9994, 0.4741, 0.1145], ["O", "1a", 0.0293, 0.9997, 0.2978], ["O", "1a", 0.1256, 0.2726, 0.9517], ["O", "1a", 0.1941, 0.4426, 0.2835], ["O", "1a", 0.3119, 0.7396, 0.5402], ["O", "1a", 0.4106, 0.8892, 0.8712], ["O", "1a", 0.4791, 0.1891, 0.5338], ["O", "1a", 0.5309, 0.4637, 0.8172], ["O", "1a", 0.6022, 0.1245, 0.1065], ["O", "1a", 0.7018, 0.4597, 0.2521], ["O", "1a", 0.8153, 0.7106, 0.5539], ["O", "1a", 0.8833, 0.0473, 0.7189], ["O", "1a", 0.9893, 0.7023, 0.9924]], "relaxed_in": "r²SCAN+U (U = 2.5 eV on Fe and 1 eV on V)", "starting_structure": "a calculated one from the Alexandria database"}, "ground_state": {"method": "r²SCAN+U", "program": "dft", "energy_above_hull_meV_per_atom": 48, "magnetic_order": "ferromagnetic"}, "notes_on_the_results": {"notes": ["The calculation in r²SCAN+U (U = 2.5 eV on Fe and 1 eV on V) gave no ordering temperature. The couplings were to be fitted to the energies of collinear orders. 16 runs were made, in cells of up to 36 atoms, of which 9 are left out, for moments that changed their sizes or directions. The k-meshes have 40 to 80 points. That leaves too few to fix the couplings, so there are no values. Spins that turn over or change size with their order don't follow a Heisenberg model.", "The remaining notes are on the crystal's structure and ground state.", "The crystal's relaxation began in space group C2 with 18 atoms in the primitive cell, and didn't keep that symmetry."]}, "run_times": {"this_calculation": ["r²SCAN+U single point, 16 runs (spin-polarised): from 23 s (18 atoms, 80 k-points) to 2.6 min (36 atoms, 48 k-points) on 16 vCPUs (AMD EPYC), summing to 22 min."]}}